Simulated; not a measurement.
{"formula": "BaIrBi2", "space_group": "Cmcm", "property": "optical response and colour of a metal", "method": {"name": "r²SCAN+rVV10", "program": "dft", "known_error": "In our tests on 21 metals, its reflectance near 633 nm missed the measured one by 4 percentage points in the median, but by 19 to 28 in copper, TiN and AuAl₂, and in an earlier test by 38 in VN."}, "notes": ["The spectrum is that of independent particles, without local fields or spin–orbit coupling. The free electrons' damping isn't calculated, but taken as 0.1 eV. The transitions between bands are smeared by 0.1 eV, and their lifetimes, which would smooth peaks and dips, are left out.", "A reflectance is a flat surface's at normal incidence, and the colour is that of its mirror reflection in daylight. They and ε are means over polarisations. The film is free-standing and has that mean ε, and the sunlight is AM1.5G. The sphere is far smaller than the wavelength, and a value for a range is a mean over photon energy.", "The lowest plasmon is taken as the first energy at which ε₁ rises through zero with an ε₂ under 2, or under 5 if that zero is sharp. The strongest peak of energy loss can lie far higher. Over 8 eV ε₁ often grazes zero, so the plasmon can be many eV wide, and another zero could have counted. Its energy hasn't been tested against measurement."], "structure": {"cell": {"a": 4.971, "b": 19.22, "c": 4.973}, "sites": [["Ba", "4c", 0, 0.1098, 0.25], ["Ir", "4c", 0, 0.3122, 0.25], ["Bi", "4c", 0, 0.4503, 0.25], ["Bi", "4c", 0, 0.7502, 0.25]], "relaxed_in": "r²SCAN+rVV10", "starting_structure": "a calculated one from the Alexandria database"}, "values": {"unscreened_plasma_energy_of_free_electrons_eV": 3.12, "least_unscreened_plasma_energy_over_polarisations_eV": 2.02, "polarisation_of_plasmon_and_onset": "along a", "lowest_plasmon_eV": 11.61, "interband_onset_eV": null, "reflectance_percent": {"450 nm": 42, "550 nm": 47, "633 nm": 46, "650 nm": 45}, "permittivity_at_633_nm": {"ε1": 1.3, "ε2": 15}, "interband_ε2": {"0.5 eV": 38, "0.75 eV": 28, "1 eV": 25, "1.25 eV": 22, "1.5 eV": 19, "2 eV": 15, "3 eV": 8.2, "5 eV": 10}, "colour_CIELAB": {"L*": 74, "a*": -2, "b*": 5, "C*": 6}, "sunlight_absorbed_by_an_opaque_piece_percent": 49, "daylight_through_a_10_nm_film_percent": 31, "width_of_hyperbolic_range_eV": 0.0, "absorption_of_a_small_sphere_in_water_um2_per_um3": {"400 to 700 nm": 19, "700 to 1350 nm": 8.0}, "mean_interband_ε2_from_800_to_2500_nm": 25}, "ground_state": {"method": "r²SCAN+rVV10", "program": "dft", "energy_above_hull_meV_per_atom": 93, "magnetic_order": "none"}, "notes_on_the_results": {"notes": ["The free electrons' plasma energy is 3.12 eV (4.0 along a, 2.0 along b and 3.0 along c). The plasmon is given for light polarised along a, where the crystal conducts best. That polarisation's ε₁ first rises through zero at 1.64 eV, but with an ε₂ of 9.0 that is too damped to count as a plasmon. The lowest zero that is sharp, or has little loss, is the plasmon at 11.61 eV.", "Up to 8 eV, the mean ε₂ of the transitions between bands has a local peak of 10 at 4.9 eV. For light polarised along a, the ε₂ of the transitions between bands is already over 1 at 0.3 eV, the lowest energy that is looked at, so no onset is given. A clear window, in which it stays under 1 just above the plasmon, is looked for only where the plasmon lies under 5 eV.", "At 633 nm, by axis, ε is 2.5 + 8.3i along a, −2.2 + 22i along b and 3.6 + 15i along c. Depending on the polarisation, it reflects 34% along a, 57% along b and 45% along c, a contrast of 23 points.", "The absorption of a small sphere of it in water has no strong, clear peak between 0.5 and 5 eV, but rises to 47 μm² per μm³ by 5 eV. The sphere's plasmon needs ε₁ near −3.5 and a small ε₂.", "From 0.3 eV, the lowest energy that is looked at, to 3.43 eV, ε₁ is negative for one polarisation and positive for another, and that is the widest of several such stretches. But to count as hyperbolic it has to be larger in size than ε₂ in both, and no such range is 0.05 eV wide. Within that stretch it comes nearest at 2.76 eV, where ε is 4.5 + 6.0i along a, −5.4 + 11i along b and 0.49 + 10i along c."]}, "run_times": {"this_property": ["r²SCAN+rVV10 single point with independent-particle optics (8 atoms, 280 k-points, 140-point k-mesh for the optics, 143 bands, k·p interpolation between the k-points): 2.8 min on 4 vCPUs (Intel Xeon)."]}}